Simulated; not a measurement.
{"formula": "EuSe", "space_group": "Fm-3m", "property": "relaxed structure and ground state", "method": {"name": "PBE", "program": "VASP 6.6.1", "in_general": "The crystal is relaxed with density functional theory in VASP, a plane-wave PAW code, using PBE, a GGA functional, with spin. DFT starts from a learned potential's guess (PET-MAD or PET-OMat) where that lies near the starting structure, and from the starting structure too where the guess goes far. A few collinear magnetic orders are tried wherever a moment survives, and the relaxation keeps the starting symmetry unless such an order lowers it. All this is at 0 K, for perfectly ordered crystals, without zero-point energy, spin–orbit coupling, a Hubbard U or long-range dispersion forces. VASP gives the energies, forces and stresses, and our own optimiser moves the atoms and the cell, with the stress corrected for the finite cutoff.", "caveats": ["The ground state's runs didn't search the filling of the open d or f shell, so a state of lower energy, perhaps with a gap, may have been missed."]}, "values": {"volume_Å3_per_atom": 28.33, "density_g_per_cm3": 6.77, "formation_energy_eV_per_atom": -2.044, "band_gap_eV": 0.0, "magnetic_order": "ferromagnetic", "net_spin_moment_μB_per_formula_unit": 6.98, "largest_atomic_spin_moment_μB": 6.77}, "structure": {"cell": {"a": 6.097}, "sites": [["Eu", "4a", 0, 0, 0], ["Se", "4b", 0.5, 0.5, 0.5]], "relaxed_in": "PBE", "starting_structure": "a measured one from the Crystallography Open Database", "before_relaxation": {"space_group": "Fm-3m", "cell": {"a": 6.191}, "sites": [["Eu", "4a", 0, 0, 0], ["Se", "4b", 0.5, 0.5, 0.5]]}}, "measured": ["Measured at an unlisted temperature: a = 6.191 Å (Wyckoff, Crystal Structures, volume 1, 1963; COD 9008634). The relaxed volume is 4.5% smaller."], "notes_on_the_results": {"notes": ["Relaxed EuSe: space group Fm-3m, 2 atoms in the primitive cell, 28.33 Å³ per atom, 6.77 g/cm³", "Neighbours: Eu has 6 Se at 3.05 Å [EuSe₆ octahedron]. Se has 6 Eu at 3.05 Å.", "Formation energy: −2.044 eV per atom, from bcc Eu (space group Im-3m, antiferromagnetic in PBE) and trigonal Se (space group P3_121).", "Magnetism: ferromagnetic, with a net moment of 6.98 μB per formula unit (μ₀M = 1.437 T). The pairs that Se bridges at over 140° are Eu–Se–Eu at 6.10 Å (180°). The moments within atomic spheres, whose radii are about 0.4 of each atom's shortest bond and so grow with it, are Eu 6.77, Se −0.06 μB.", "This is the lowest state found from five collinear starts. On the structure relaxed from parallel spins, rougher runs with fewer k-points give the states these energies in meV per Eu, by the share of Eu–Eu pairs that are opposed: parallel, 0; 1/4 at 4.31 Å and half at 6.10 Å, +12.9; 2/3 at 4.31 Å and none at 6.10 Å, +24; half at 4.31 Å and all at 6.10 Å, +27. With each relaxed and with the full k-points, the best other state of short period lies 24 meV per Eu higher. An order that turns over less often, as with two layers up and two down, or unevenly, as with one spin in four, lies closer to parallel spins, at +13.2 meV per Eu with the full k-points, but isn't counted as the best other state. The list leaves out further states, from +30 up.", "Band gap (PBE): none, as the valence and conduction bands overlap, by at least 0.28 eV. The density of states at the Fermi level, averaged over about 0.1 eV, is 0.48 per eV per atom. Its spin polarisation is 82%, in favour of the majority spin. It isn't a half-metal: the minority spin has a gap of 2.09 eV, but the Fermi level lies 0.18 eV above it. But PBE puts europium's filled 4f states too high, which often closes a gap, and makes what is said of the two spins unreliable. The electrons here nearly fill whole bands, so the real crystal may well be a semiconductor."], "on_the_method": {"caveats": ["The density of states at the Fermi level, averaged over about 0.1 eV, is 0.48 per eV per atom. Its spin polarisation is 82%, in favour of the majority spin. It isn't a half-metal: the minority spin has a gap of 2.09 eV, but the Fermi level lies 0.18 eV above it. But PBE puts europium's filled 4f states too high, which often closes a gap, and makes what is said of the two spins unreliable."]}}, "run_times": {"this_calculation": ["VASP, PBE single point, 8 runs (spin-polarised): from 11 s (2 atoms, 9×9×9 k-mesh, light settings) to 7.4 min (8 atoms, 1,024 k-points) on 16 vCPUs (AMD EPYC), summing to 12 min.", "The learned potential PET-OMat, finite-difference Hessian to precondition DFT's relaxation, 4 runs: from 8 s to 10 s (both of those: 2 atoms) on 4 vCPUs (AMD EPYC), summing to 34 s.", "VASP, PBE relaxation, 4 runs (spin-polarised): from 40 s (2 atoms, 1,024 k-points, 2 steps) to 3.5 min (4 atoms, 2,048 k-points, 3 steps) on 16 vCPUs (AMD EPYC), summing to 5.7 min.", "VASP, PBE single point with band energies (2 atoms, 16×16×16 k-mesh, bands at 77 k-points, spin-polarised): 51 s on 16 vCPUs (AMD EPYC).", "Together these used 4.9 vCPU-hours."]}}